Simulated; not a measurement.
{"formula": "MgHg3Se4", "space_group": "P-43m", "property": "point defect", "of": {"defect": "Hg on Se's site"}, "method": {"name": "DD-RSH-CAM supercell at one k-point, with the atoms held where r²SCAN+rVV10 left them after a search in PBEsol, and corrected for its size", "program": "VASP 6.6.1, with our DFT code for the band gap and the permittivities, and pydefect 0.10.1 for the correction"}, "notes": ["Those differ slightly, which adds to the error of any difference between the runs, and can by itself fail a check.", "Charges from +2 to −4 were calculated, in a supercell of 48 atoms whose images lie 10.5 Å apart. There, at one mean-value k-point, away from Γ, VASP relaxed 23 defect structures with PBEsol, and then, with r²SCAN+rVV10, the best at each charge that the defect held. A relaxation stops, often at its first step in the second functional, once it is predicted to gain under 4 meV more in the first or 8 meV in the second, and that gain is counted. One that runs out of steps may have up to 50 meV left. The size correction (after Kumagai and Oba) uses a static permittivity of 18.2, from our DFT code's perturbation theory with r²SCAN. That functional gives this crystal a direct gap of only 0.33 eV, so the permittivity is a rough one, from a coarse k-mesh that avoids the points of high symmetry.", "A shallow level's depth isn't the hybrid's own, since the model takes its mass and permittivity from the study in r²SCAN.", "The remaining notes are on the crystal's structure and ground state.", "The ground state's two gaps alone don't show whether spin–orbit coupling has inverted the bands."], "caution": "Some of these results are doubtful; see the notes after them.", "structure": {"cell": {"a": 6.089}, "sites": [["Mg", "1a", 0, 0, 0], ["Hg", "3c", 0, 0.5, 0.5], ["Se", "4e", 0.2437, 0.2437, 0.2437]], "relaxed_in": "r²SCAN+rVV10", "starting_structure": "a calculated one, made by putting other elements into a structure from the Materials Project or the Crystallography Open Database and relaxing it with the learned potential PET-OMat"}, "values": {"host_band_gap_eV": 1.04, "stable_charges": [2, 1, 0], "transition_levels": [{"charges": "+2/+1", "above_valence_band_eV": 1.02, "below_conduction_band_eV": 0.01, "kind": "shallow donor"}, {"charges": "+1/0", "above_valence_band_eV": 1.04, "below_conduction_band_eV": 0.0, "kind": "shallow donor"}]}, "ground_state": {"method": "r²SCAN+rVV10", "program": "our DFT code", "energy_above_hull_meV_per_atom": 37, "magnetic_order": "none"}, "notes_on_the_results": {"notes": ["VASP then ran DD-RSH-CAM on three of the defect's structures and on the perfect cell, with the atoms held. Those are the states that were stable in r²SCAN or might become so, and the hybrid hasn't tested any other charge. The valence-band top is the perfect cell's highest level, moved by r²SCAN's step from its k-point to the true top, and the gap of 1.0 eV is DD-RSH-CAM's by our DFT code. These values leave out spin–orbit coupling, which narrows the ground state's gap by 0.10 eV. DD-RSH-CAM's share of exact exchange falls from 100% at short range to 10% at long range, which is the inverse of the crystal's electronic permittivity, and is half way between at 0.4 Å.", "As the Fermi level rises through the gap, the defect's charge goes from +2 to +1, then 0. (+2/+1) is shallow: no deeper state of its electron was found, and a hydrogen-like model with a calculated band mass of 0.072 free-electron masses binds it by roughly 0.012 eV. (+1/0) is shallow: no deeper state of its electron was found, and a hydrogen-like model with a calculated band mass of 0.072 free-electron masses binds it by under 0.01 eV. No negative state was found to be stable in the gap.", "Counting from the valence-band top, the study from r²SCAN+rVV10's energies, in HSE06's gap of 0.8 eV, has (+2/+1) shallow, about 0.012 eV from the conduction-band bottom by a hydrogen-like model; (+1/0) shallow, under 0.01 eV from the conduction-band bottom by a hydrogen-like model.", "At a charge of +2, it has 1 Mg at 3.10 Å and 3 Hg at 3.17 Å, where Se had 1 Mg at 2.57 Å and 3 Hg at 2.66 Å.", "At a charge of −4 at least one starting structure didn't settle, or rearranged the whole cell, and is left out.", "With so narrow a gap in r²SCAN the bands are far from parabolic, so the band mass is rough, and so is a shallow level's depth. Only the nearest neighbours are listed, so longer bonds may be left out.", "Another form of this crystal is 1 meV per atom lower, so this one may be unstable to a distortion that this supercell can't hold.", "The remaining notes are on the crystal's structure and ground state.", "In r²SCAN+rVV10, a gap as narrow as this crystal's is often half the real one, or less."], "on_the_method": {"known_error": "This sort of defect wasn't checked systematically, but donors' levels deeper than 0.1 eV were 0.4 eV from measured ones on average, and anion vacancies' 0.2 eV."}}, "run_times": {"this_property": ["Our DFT code, r²SCAN DFPT permittivity and Born charges with their ground state (8 atoms, 256 k-points, further k-points of its own for the field's response): 1.9 min on 4 vCPUs (Intel Xeon 6975P-C).", "Our DFT code, RPA@r²SCAN dielectric matrix at one q-point with its ground state (8 atoms, 4 k-points, 942 empty bands, 150 eV screening cutoff): 18 s on 16 vCPUs (AMD EPYC).", "Our DFT code, DD-RSH-CAM single point (8 atoms, 5×5×5 k-mesh): 56 s on 16 vCPUs (AMD EPYC).", "Our DFT code, DD-RSH-CAM's screened stand-in single point with band energies (8 atoms, 5×5×5 k-mesh, bands at 1 k-point): 71 s on 16 vCPUs (AMD EPYC).", "Our DFT code, r²SCAN single point, 2 runs (8 atoms): 5 s (54 k-points) and 7 s (256 k-points) on 4 vCPUs (AMD EPYC).", "Our DFT code, r²SCAN single point with band energies, 3 runs (8 atoms, 5×5×5 k-mesh): from 6 s (bands at 2 k-points) to 10 s (bands at 36 k-points) on 4 vCPUs (AMD EPYC), summing to 25 s.", "Our DFT code, HSE06 single point with band energies (8 atoms, 5×5×5 k-mesh, bands at 1 k-point): 47 s on 16 vCPUs (AMD EPYC).", "Our DFT code, r²SCAN single point with band energies (8 atoms, 5×5×5 k-mesh, bands at 4 k-points): 7 s on 4 vCPUs (AMD EPYC).", "Our DFT code, r²SCAN DFPT permittivity and Born charges with their ground state (8 atoms, 32 k-points): 3.6 min on 4 vCPUs (AMD EPYC).", "Our DFT code, r²SCAN DFPT Γ-point phonons with their ground state (8 atoms, 32 k-points): 11 min on 4 vCPUs (AMD EPYC).", "pydefect, finite-size charge corrections, 31 runs: 2 to 3 s each on 4 vCPUs (AMD EPYC), summing to 78 s.", "Its runs, timed or not, include those on the perfect crystal, and the semilocal search for the defect's structures."]}}